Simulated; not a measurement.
{"formula": "Fe(SeO4)F", "space_group": "C2/c", "property": "band gap", "method": {"name": "HSE06, without phonons or spin–orbit coupling", "program": "dft", "known_error": "In our tests on 44 magnetic insulators of 3d metals, HSE06 missed the measured gap, mostly an edge of absorption, by 0.7 eV on average, and was usually too wide."}, "notes": ["Whether the gap is direct is judged in the zone of the magnetic cell, which is twice as large as the crystal's primitive cell and folds its bands.", "Excitations within a partly filled d shell can absorb light far below this gap.", "The remaining notes are on the crystal's structure and ground state.", "r²SCAN+U can choose the wrong magnetic order, or give one to a crystal that really has none."], "values": {"band_gap_eV": 3.94, "gap_type": "direct", "least_direct_gap_eV": 3.94, "sizes_of_the_largest_moments_within_atomic_spheres_μB": {"Fe": 4.08}}, "structure": {"cell": {"a": 7.587, "b": 7.308, "c": 7.513, "beta": 120.13}, "sites": [["Fe", "4a", 0, 0, 0], ["Se", "4e", 0, 0.3881, 0.25], ["O", "8f", 0.0185, 0.2639, 0.4416], ["O", "8f", 0.1975, 0.4757, 0.8385], ["F", "4e", 0, 0.9303, 0.25]], "relaxed_in": "r²SCAN+U (U = 2.5 eV on Fe)", "starting_structure": "a calculated one, made by putting other elements into a structure from the Materials Project or the Crystallography Open Database and relaxing it with the learned potential PET-OMat"}, "ground_state": {"method": "r²SCAN+U", "program": "dft", "energy_above_hull_meV_per_atom": 0, "band_gap_eV": 2.81, "magnetic_order": "antiferromagnetic"}, "run_times": {"this_property": ["HSE06 single point with band energies (28 atoms, 3×3×3 k-mesh, bands at 8 k-points, spin-polarised): 1.7 min on 16 vCPUs (AMD EPYC)."]}}